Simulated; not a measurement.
{"film": "Co", "face": "Co(0001)", "precursor": "CoH(PF3)4", "co_reactants": ["HCHO"], "about": "A calculated cycle of thermal atomic layer deposition (ALD), in growth on one face of the film itself, so it says nothing of nucleation on another material. Its values are calculated, and use a measurement only where they say so. The precursor and the process may never have been tried, and volatility wasn't calculated. * marks an adsorbed species, (g) a gas and (s) a solid. Formulas show which atoms are joined, and no multiple bonds.", "caveat": "In rev-vdW-DF2's tests of this slab with Cl, CO and an adatom, a finer k-mesh than the energies' moved an energy of adsorption by up to 0.02 eV (1.2%), a wider cell (where the site was the same) by 0.01 eV (0.7%), and more held layers by 0.02 eV (0.9%), where the percentages are of those energies' mean size. r²SCAN+rVV10 makes the clean slab a stronger magnet than rev-vdW-DF2 does (1.80 μB an atom against 1.67), and can stand apart on it: counted from CH₄ and H₂, it puts a C atom 0.67 eV higher, against at most 0.13 on the pure metals without spin.", "series": ["Thermal ALD on Co(0001) with HCHO, in which the metal's precursor changes", "Thermal ALD on Co(0001) from CoH(PF3)4, in which the co-reactant changes", "Thermal ALD from CoH(PF3)4 and HCHO, in which the film or its face changes"], "conditions": "CoH(PF3)4 at 10 Pa for 2 s, then HCHO at 100 Pa for 10 s, each followed by 5 s in vacuum.", "method": {"slab": "The slab was cut from the crystal at rev-vdW-DF2's lattice (a = 2.478, c = 4.003 Å), and is 6.0 Å thick, with its lowest 50% of atoms held. It's a magnet in rev-vdW-DF2, with up to 1.7 μB on an atom, and the learned potentials that proposed its structures take no spin.", "dft": "Plane-wave PAW DFT in our DFT code. Each adsorbed fragment and each step was calculated alone on a slab about 11 to 14 Å wide. Learned potentials proposed poses and paths, and rev-vdW-DF2 gave the structures and the adsorbates' harmonic vibrations. r²SCAN+rVV10, optB88-vdW and RPBE are single points on those. optB88-vdW is close kin to rev-vdW-DF2, so their agreement shows little. RPBE has no dispersion, and can leave a molecule unbound on those structures, which acts as a false barrier to its landing, so its kinetics means little for bulky precursors.", "network": "The steps were listed by rule: the loss of each ligand, the scissions of small fragments, chosen transfers of H and of ligands, and the ways to volatile products. A step outside that list may be faster. A metal complex or silane that any of our cycles doses is taken only in the pose in which it lands, even where a step makes it on the face. Some have a form that is lower by 0.2 to about 2 eV, so such a step can be far too slow. No step here joins C* to C2*, which can matter. ", "rates": "Harmonic transition-state theory, on the adsorbates' own modes less a saddle's lowest, with those under 50 cm⁻¹ raised to that, and ideal gases with their full entropy. There's no tunnelling, and equivalent paths count once. Diffusion and a molecule's landing in its adsorbed state are assumed to have no barrier. An atom joins or leaves a solid, with no barrier, as a bare adatom. On a flat face a lone one usually lies well above the solid, so the last ligand may leave more easily at a real step or island. A metal atom can also do so with one of the face's O, as at a kink, and in a further run with one halogen. Either can give etching, which may or may not be real. Where DFT's layers of a compound film's own elements, or of Al or Zn, gather into islands, atoms also pass straight between those and the solids, which can speed etching as well as growth, though a step's values are a lone adatom's. Other atoms first have to leave theirs.", "simulation": "Our own mean-field rate equations, with 15 sites a nm² and nothing fitted to measurements, ran from the clean face for up to 100 cycles. Residues can go on building up for thousands, so even a growth that isn't marked as still changing may later fall, or stop. By-products never return, one with a metal, Si or B but no C or H leaves no faster than its vapour pressure in that functional allows (where it isn't also a reactant, and the calculated solids and 100 Pa of O2 can make it up; RPBE's is often many powers of ten above the others', and can give false etching), and the face keeps its structure. In a cycle, residues stay on top and block the face, and a solid that their chemical potentials favour is only noted. The precursor was also run by itself, on the steps that all its cycles on this face share, and once more with its metal's carbides, nitrides, oxides and phosphides free to grow and one atomic layer of the film within reach. Any carbon of its own can also become graphite, with no barrier, in a third such run, and in no other. In those three its own O, and its N except on a nitride, are crowded as its other fragments are. No other solid has a surface of its own, so the model can miss the growth of an oxide that ends a real window. The cycles ended sooner only where they repeated exactly, or were very slow to integrate. Any others are marked as still changing if their deposit varied by over 5% plus 0.005 atoms a nm² in the last 30, unless they swing. A swing's mean can depend on the time steps. Bare foreign adatoms that are under 1e-20 a site name no solid, unless the face also holds islands of them, or bare carbon chains.", "crowding": "A fragment's binding weakens as in DFT's layers of it, or of one with the same two or more atoms other than H, and steeply beyond the densest, which a small cell can make too sharp for a large ligand. Any other, and NH3, is raised by the layer's spreading pressure times its van der Waals footprint, and if it's volatile by at most its binding. Any attraction in DFT's layers is left out, unless single atoms gather into islands. A gas with a calculated vapour pressure counts as volatile above 1e-4 Pa, a sharp switch that can itself start or stop the growth. Only this cycle's own layers lend their curves, so another cycle on this face may crowd the same fragment differently. A molecule that may lie on top of the layer takes almost no room, so one that evaporates slowly can pile up past a layer. A metal complex's saddle is raised as its reactants are, and any other by the mean of its two sides. There are no hydrogen bonds between unlike species, so NH3 and H2O are hindered too much. In 5678 of our rev-vdW-DF2 calculations of a fragment or a saddle in a layer of another, made after this rule was chosen, the mean rise was 0.52 eV, and 0.80 eV by this rule, whose mean error was 0.50 eV (77% of the rises' mean size). 40% of those layers were of O, CO, Cl or F, and 75% on pure metals. A full layer can jam, since a step's products need their whole size in it, which can give a false lack of growth. Growth can be very sensitive to those sizes: making one residue 7% smaller cut one cycle's a hundredfold, and giving fragments that differ only in H their own sizes, in place of one, moved some onsets by over 200 K, in several functionals alike. The model also assumes that H crowds only H, that bare metal atoms crowd only each other, that a co-reactant's own O, N, halogen, Si, B, Al or Zn species crowd only each other (but for O beside a halide or oxide precursor), and that all the rest crowd each other. In DFT's layers those groups do crowd each other. The assumption stands in for a real layer's defects and for reactions on top of it, so the groups' amounts can add up to more than a real face holds. One further run has a single group."}, "checks_against_measurements": ["This model missed our pass mark against published processes (70% of each outcome right, and temperatures within 50 K, better than guessing their median and 75% in order). So did an earlier version, whose cases guided its changes. It ran at its own doses, on flat faces, and is fitted to no case, but wasn't built blind to any. Growth counted, self-limited or not, at any temperature that the paper tried, unless one foreign solid stayed favoured. The figures are rev-vdW-DF2's. Its new cases are too few for a pass. Of 6 processes that grew the metal, it grew it in 3, but all of those are just old cases with one more dose. In 6 that grew an oxide or a nitride, it grew no metal, but nothing else either. For 7 precursors, its temperatures of decomposition were a mean 219 K from the published ones (42% of the absolute temperature; +162 K with its sign), or 120 K (23%; +40 K) if their carbon can become graphite, against 85 K for guessing their median. Many of the published ones are only upper bounds, and one is disputed. On the old cases, which are no test of the changes, it grew the metal in 19 of the 24 that did (RPBE in 4, and rev-vdW-DF2 in 2 if every adsorbate crowds every other), and wrongly in 3 of the 11 that didn't. It was off by 78 K (16%; +58 K) in 18 lowest reported temperatures of growth, against 47 K for guessing, and by 267 K (50%; +255 K) in 8 of decomposition, or 126 K (24%; +37 K) with graphite, against 86 K. Temperatures outside 50 to 650 °C count as those ends, and without graphite 9 of the 15 precursors didn't decompose below 650 °C. Most of the processes that grew the metal burn the ligands of Ru, Rh or Ir, and none confirms the model's growth from a chloride, or of a silicide or an aluminide.", "The model also missed our pass mark on published processes for Co, Cu, Ni, Pt, W and four nitrides, with no silicide or aluminide among them. They were listed beforehand, but the model was then changed after runs on closely related cycles, and a few weren't calculated. In rev-vdW-DF2 it grew the metal in 13 of 15 that did (7 if every adsorbate crowds every other, and 4 in RPBE), though two of those were only a Cu precursor's own decomposition. The count stayed at 13 until more of nitrogen's steps were added, which made it 14, but that came after these results had been seen, so the gain is no test. It grew the metal in just 2 of 12 more that had been set aside as poorer tests. It grew a conducting nitride in 2 of 10 that did, and only from 450 °C. Of 28 that gave an oxide, another nitride or nothing, it wrongly grew the conductor in 11 (4 with that crowding), and nothing in 14. With O₂ or O₃ as the only co-reactant, all 12 processes of Co, Cu, Ni and W really gave oxides, but it gave the metal in 7. It was off by a mean 122 K (23% of the absolute temperature; +89 K with its sign) in 11 lowest reported temperatures of growth, most of all on the nitrides, against 79 K for guessing their median. In 11 temperatures of decomposition, many only bounds and none on Cu or Ni, it was off by 264 K (51%; +264 K), or 135 K (26%; +84 K) with graphite, against 66 K. Those figures count as 650 °C the 2 that didn't grow below that, and the 7 that didn't decompose (1 with graphite).", "Against the tabulated enthalpies of 26 whole reactions of 12 precursors (halides, carbonyls and RuO₄), for each molecule of precursor, the mean absolute error was 1.57 eV (47% of the mean size) in rev-vdW-DF2, 1.59 (47%) in r²SCAN+rVV10, 1.94 (57%) in optB88-vdW and 1.76 (52%) in RPBE. Every one was too far uphill in every method, so the methods' spread doesn't show this error. VASP repeated three of them in all but RPBE, and was a further 0.05 to 0.36 eV uphill (2% to 13% of the error). In rev-vdW-DF2, 93 differences between them of over 0.3 eV (5.1 on average) were 15% off, and 95% had the right sign. So rev-vdW-DF2 missed our pass mark (0.5 eV and 15%). For 3 that burn two precursors' ligands, the mean absolute error was 5.53 eV (8.9% of the mean size) in rev-vdW-DF2, 4.46 (7.1%) in r²SCAN+rVV10, 5.67 (9.1%) in optB88-vdW and 4.88 (7.8%) in RPBE. So rev-vdW-DF2 missed our pass mark (the same).", "Against 15 barriers of small molecules on Ru, Rh, Ir and NiAl, derived from measurements (three are those of functionals that match molecular beams, one of them RPBE), the mean absolute error was 0.41 eV (46% of the mean size) in rev-vdW-DF2, 0.50 (55%) in r²SCAN+rVV10, 0.35 (39%) in optB88-vdW and 0.16 (18%) in RPBE. On average rev-vdW-DF2 put the 7 from the gas 0.56 eV (77%) too low, the 5 splittings on the surface 0.29 eV (31%) too low and the 3 recombinations 0.28 eV (22%) too high. In rev-vdW-DF2, 29 differences between them of over 0.2 eV (0.87 on average) were 58% off, and 86% had the right sign. So rev-vdW-DF2 missed our pass mark (0.2 eV and 25%, with differences under 50% off and 85% right in sign). RPBE met it. Trends between faces are barely tested. No measured case had a halogen, a precursor or a large ligand, or was on Mo or a silicide.", "Against 9 binding energies of H, O and small molecules on Ru, Rh and Ir, derived from measurements, the mean absolute error was 0.33 eV (29% of the mean size) in rev-vdW-DF2, 0.49 (43%) in r²SCAN+rVV10, 0.33 (29%) in optB88-vdW and 0.29 (25%) in RPBE. In rev-vdW-DF2, all of them were too strong. RPBE's error is mostly that of NH₃ and two alkanes, which it binds too weakly or not at all. In rev-vdW-DF2, 7 differences between them of over 0.2 eV (0.61 on average) were 25% off, and 100% had the right sign. So rev-vdW-DF2 missed our pass mark (0.2 eV and 25%, with differences under 50% off and 85% right in sign). Trends between faces are barely tested. No measured case had a halogen, a precursor or a large ligand, or was on Mo or a compound."], "this_network": {"fragments": 53, "steps": {"with a saddle": 73, "with no saddle on their lowest proposed path": 3, "with an estimated top": 2, "dropped, since a fragment of theirs falls apart by itself": 2}, "layers": 13}, "how_steps_are_given": "Each functional's list is the reaction energy and the barrier (electronic, in eV), and log10 of the rate constant per second at 200, 300 and 400 °C. All are for the bare face, and count from reactants that lie apart, so crowding changes them. A rate is the constant times each reactant's coverage, and a landing's is for one site at its dose's pressure. The bonds and the prefactor are rev-vdW-DF2's, and the prefactor goes with the electronic barrier at 300 °C. The lists of fastest steps rank only scissions, chosen transfers and desorption, and not additions or most other reverse steps, which may be faster.", "cycle": {"simulation": "rev-vdW-DF2's at 400 °C", "outcome": "no growth of Co, with solid C favoured; the precursor by itself deposits more if its residues can form Co2P", "route": "A closed route for one unit of film, which doesn't run at any useful rate. It's pieced together from the commonest steps in any of that simulation's cycles, with a preference for taking up a co-reactant and for ordinary by-products.", "net": {"reaction": "CoH(PF3)4(g) + 1/2 HCHO(g) → Co(s) + 4 PF3(g) + 1/4 C2H4(g) + 1/2 H2O(g)", "electronic energy, and free energy at 200, 300 and 400 °C with each gas at 1 bar, in eV": {"rev-vdW-DF2": [1.51, -1.17, -1.69, -2.2], "r²SCAN+rVV10": [2.2, -0.49, -1.01, -1.52], "optB88-vdW": [1.49, -1.2, -1.72, -2.23], "RPBE": [0.85, -1.83, -2.35, -2.86]}, "agreement": "The functionals agree on the sign at 300 °C, where they differ by up to 1.34 eV, or 79% of its mean size.", "by_other_methods": {"about": "Enthalpy at 298 K, partly from measurement. The gases and the solid's free atoms are in each method, in Gaussians, with rev-vdW-DF2's vibrations. The atoms condense by their elements' measured enthalpies of sublimation (CRC Handbook, 2000), and a compound forms from its elements in rev-vdW-DF2. It has no spin–orbit coupling, whose lowering of a heavy atom would put deposition further downhill. No rate or simulation uses it. Against the tabulated enthalpies of 12 reductions of gaseous halides and oxides by H₂, the mean absolute error was 0.46 eV (20% of the mean size) in ωB97M-V, 0.55 (23%) in ωB97M(2) and 0.35 (15%) in CCSD(T). So ωB97M-V missed our pass mark (0.5 eV and 15%). On the 26 reactions by which the slabs' methods were checked, the mean absolute error was 0.72 eV (21% of the mean size) in ωB97M-V, 0.85 (25%) in ωB97M(2) and 0.32 (9.4%) in CCSD(T). On the 3 that burn ligands, the mean absolute error was 1.68 eV (2.7% of the mean size) in ωB97M-V, 1.68 (2.7%) in ωB97M(2) and 0.32 (2.1%) in CCSD(T) (on the 1 that gave a value). No scored case had Rh or Ir. The double hybrid ωB97M(2) can break down on Ni and Co complexes: it gives 4.0 eV for Ni(CO)4 → Ni + 4 CO, over twice CCSD(T)'s 1.9. No scored case had Co.", "enthalpy_at_25_°C_eV": {"ωB97M-V": 0.23, "ωB97M(2)": 3.52}}}, "doses": [{"dose": "CoH(PF3)4", "sum": "CoH(PF3)4(g) + 2 C* → Co(s) + 4 PF3(g) + CHC*", "steps": [{"step": "CoH(PF3)4(g) → CoH(PF3)4*", "rev-vdW-DF2": [-0.56, 0.0, 3.6, 3.5, 3.0], "r²SCAN+rVV10": [-0.76, 0.0, 3.6, 3.6, 3.5], "optB88-vdW": [-0.78, 0.0, 3.6, 3.6, 3.5], "RPBE": [0.36, 0.36, -5.4, -4.5, -3.8]}, {"step": "CoH(PF3)4* → Co(PF3)4* + H*, with no saddle by assumption", "note": "Many starts of CoH(PF3)4* fell apart as they relaxed on the learned potential PET-MAD, so the simulation lets it split and rejoin with no saddle, beside any path that has one. DFT didn't test that.", "reaction_energy_eV": {"rev-vdW-DF2": -0.72, "r²SCAN+rVV10": -1.08, "optB88-vdW": -0.59, "RPBE": 0.84}}, {"step": "Co(PF3)4* → Co(PF3)3* + PF3*", "rev-vdW-DF2": [-1.74, 0.55, 7.6, 8.5, 9.2], "r²SCAN+rVV10": [-1.83, 0.74, 5.5, 6.9, 7.8], "optB88-vdW": [-1.69, 0.6, 7.0, 8.1, 8.9], "RPBE": [-1.85, 0.78, 5.1, 6.5, 7.5], "bonds_at_the_saddle": "Co–P 2.83 Å", "log10_prefactor": 13.3}, {"step": "Co(PF3)3* → Co(PF3)2* + PF3*", "rev-vdW-DF2": [-0.19, 0.36, 8.6, 9.3, 9.7], "r²SCAN+rVV10": [-0.03, 0.42, 7.9, 8.7, 9.3], "optB88-vdW": [-0.18, 0.38, 8.4, 9.1, 9.6], "RPBE": [-0.28, 0.47, 7.5, 8.3, 8.9], "bonds_at_the_saddle": "Co–F 2.64 Å", "log10_prefactor": 12.5}, {"step": "Co(PF3)2* → Co(PF3)* + PF3*", "note": "In DFT further bonds parted beyond its top.", "rev-vdW-DF2": [-0.12, 0.19, 10.9, 11.2, 11.4], "r²SCAN+rVV10": [-0.13, 0.14, 11.4, 11.6, 11.8], "optB88-vdW": [-0.1, 0.22, 10.6, 10.9, 11.2], "RPBE": [-0.32, 0.16, 11.1, 11.4, 11.6], "bonds_at_the_saddle": "Co–P 2.86 Å", "log10_prefactor": 12.8}, {"step": "Co(PF3)* → Co* + PF3*", "note": "Its lowest proposed path had no saddle. Any further barrier is the height of a pose on that path over the lowest one.", "rev-vdW-DF2": [-0.09, 0.0, 12.6, 12.5, 12.5], "r²SCAN+rVV10": [-0.09, 0.0, 12.4, 12.4, 12.3], "optB88-vdW": [-0.09, 0.0, 12.7, 12.6, 12.5], "RPBE": [-0.2, 0.0, 13.0, 12.9, 12.8], "log10_prefactor": 12.5}, {"step": "PF3* → PF3(g)", "times": "4", "rev-vdW-DF2": [1.5, 1.5, 1.5, 4.0, 5.8], "r²SCAN+rVV10": [1.77, 1.77, -1.5, 1.6, 3.8], "optB88-vdW": [1.48, 1.48, 1.6, 4.1, 5.9], "RPBE": [0.85, 0.85, 8.3, 9.7, 10.6], "log10_prefactor": 17.2}, {"step": "2 C* → C2*", "rev-vdW-DF2": [-0.29, 1.16, 1.1, 3.2, 4.8], "r²SCAN+rVV10": [-1.29, 0.87, 4.3, 5.9, 7.0], "optB88-vdW": [-0.31, 1.18, 0.9, 3.1, 4.6], "RPBE": [-0.58, 1.06, 2.2, 4.2, 5.5], "bonds_at_the_saddle": "C–C 1.90 Å", "log10_prefactor": 13.5}, {"step": "C2* + H* → CHC*", "rev-vdW-DF2": [-0.48, 0.74, 5.9, 7.3, 8.3], "r²SCAN+rVV10": [-0.34, 0.94, 3.8, 5.6, 6.8], "optB88-vdW": [-0.49, 0.76, 5.7, 7.1, 8.1], "RPBE": [-0.53, 0.78, 5.5, 7.0, 8.0], "bonds_at_the_saddle": "C–H 1.69 Å", "log10_prefactor": 13.9}, {"step": "Co* → Co(s)", "reaction_energy_eV": {"rev-vdW-DF2": -1.03, "r²SCAN+rVV10": -0.95, "optB88-vdW": -0.98, "RPBE": -0.94}}]}, {"dose": "HCHO", "sum": "1/2 HCHO(g) + CHC* → 1/4 C2H4(g) + 1/2 H2O(g) + 2 C*", "steps": [{"step": "HCHO(g) → HCHO*", "times": "1/2", "rev-vdW-DF2": [-1.11, 0.0, 5.2, 5.1, 5.1], "r²SCAN+rVV10": [-1.34, 0.0, 5.2, 5.1, 5.1], "optB88-vdW": [-1.03, 0.0, 5.2, 5.1, 5.1], "RPBE": [-0.25, 0.0, 3.3, 3.0, 2.8]}, {"step": "HCHO* → CH2* + O*", "times": "1/2", "rev-vdW-DF2": [-0.72, 0.66, 6.4, 7.5, 8.4], "r²SCAN+rVV10": [-0.55, 0.71, 5.8, 7.1, 8.0], "optB88-vdW": [-0.73, 0.66, 6.4, 7.5, 8.4], "RPBE": [-0.59, 0.75, 5.4, 6.7, 7.7], "bonds_at_the_saddle": "C–O 1.81 Å", "log10_prefactor": 13.3}, {"step": "CHC* → CH* + C*", "times": "3/4", "rev-vdW-DF2": [0.49, 1.36, -1.0, 1.4, 3.2], "r²SCAN+rVV10": [1.23, 1.84, -6.2, -2.9, -0.5], "optB88-vdW": [0.47, 1.36, -1.1, 1.3, 3.1], "RPBE": [0.66, 1.48, -2.4, 0.3, 2.2], "bonds_at_the_saddle": "C–C 1.91 Å", "log10_prefactor": 13.3}, {"step": "CH2* → CH* + H*", "times": "1/2", "rev-vdW-DF2": [-0.38, 0.19, 11.6, 11.9, 12.1], "r²SCAN+rVV10": [-0.24, 0.37, 9.7, 10.3, 10.7], "optB88-vdW": [-0.37, 0.22, 11.3, 11.6, 11.8], "RPBE": [-0.31, 0.25, 11.0, 11.4, 11.6], "bonds_at_the_saddle": "C–H 1.58 Å", "log10_prefactor": 13.5}, {"step": "CH* → C* + H*", "times": "5/4", "rev-vdW-DF2": [0.28, 1.03, 3.3, 5.1, 6.3], "r²SCAN+rVV10": [0.4, 1.22, 1.3, 3.4, 4.9], "optB88-vdW": [0.33, 1.09, 2.7, 4.5, 5.9], "RPBE": [0.44, 1.2, 1.6, 3.6, 5.1], "bonds_at_the_saddle": "C–H 1.66 Å", "log10_prefactor": 14.2}, {"step": "CHC* + H* → CH2C*", "times": "1/4", "rev-vdW-DF2": [0.21, 0.86, 4.0, 5.7, 6.8], "r²SCAN+rVV10": [0.42, 0.95, 3.1, 4.8, 6.1], "optB88-vdW": [0.1, 0.89, 3.8, 5.5, 6.6], "RPBE": [0.03, 0.87, 3.9, 5.6, 6.7], "bonds_at_the_saddle": "C–H 1.37 Å", "log10_prefactor": 13.2}, {"step": "CH2C* + H* → CH2CH*", "times": "1/4", "rev-vdW-DF2": [0.31, 0.54, 7.5, 8.5, 9.2], "r²SCAN+rVV10": [0.21, 0.62, 6.6, 7.8, 8.6], "optB88-vdW": [0.3, 0.56, 7.3, 8.3, 9.1], "RPBE": [0.27, 0.56, 7.3, 8.4, 9.1], "bonds_at_the_saddle": "C–H 1.60 Å", "log10_prefactor": 13.3}, {"step": "CH2CH* + H* → C2H4*", "times": "1/4", "rev-vdW-DF2": [-0.03, 0.49, 7.9, 8.9, 9.5], "r²SCAN+rVV10": [-0.16, 0.5, 7.9, 8.8, 9.5], "optB88-vdW": [-0.08, 0.53, 7.5, 8.5, 9.2], "RPBE": [-0.15, 0.53, 7.4, 8.5, 9.2], "bonds_at_the_saddle": "C–H 1.67 Å", "log10_prefactor": 13.2}, {"step": "C2H4* → C2H4(g)", "times": "1/4", "rev-vdW-DF2": [1.15, 1.15, 4.5, 6.6, 8.0], "r²SCAN+rVV10": [1.33, 1.33, 2.7, 5.1, 6.7], "optB88-vdW": [1.04, 1.04, 5.7, 7.6, 8.9], "RPBE": [0.28, 0.28, 13.0, 13.1, 13.1], "log10_prefactor": 16.7}, {"step": "H* + O* → OH*", "rev-vdW-DF2": [0.31, 1.31, 0.2, 2.6, 4.2], "r²SCAN+rVV10": [0.12, 1.26, 0.7, 3.0, 4.6], "optB88-vdW": [0.29, 1.35, -0.2, 2.3, 4.0], "RPBE": [0.24, 1.27, 0.6, 2.9, 4.6], "bonds_at_the_saddle": "O–H 1.31 Å", "log10_prefactor": 14.1}, {"step": "2 OH* → H2O* + O*", "times": "1/2", "rev-vdW-DF2": [0.37, 0.66, 7.1, 8.1, 8.9], "r²SCAN+rVV10": [0.84, 0.95, 3.9, 5.5, 6.7], "optB88-vdW": [0.37, 0.66, 7.1, 8.2, 8.9], "RPBE": [0.16, 0.56, 8.1, 9.0, 9.6], "bonds_at_the_saddle": "O–H 1.42 Å, H–O 1.09 Å", "log10_prefactor": 13.9}, {"step": "H2O* → H2O(g)", "times": "1/2", "rev-vdW-DF2": [0.44, 0.44, 10.8, 11.4, 11.8], "r²SCAN+rVV10": [0.55, 0.55, 9.6, 10.4, 11.0], "optB88-vdW": [0.45, 0.45, 10.7, 11.3, 11.7], "RPBE": [0.05, 0.05, 13.0, 13.1, 13.1], "log10_prefactor": 15.3}]}]}, "competing_reactions": {"fastest_steps_of_each_reactant_and_ligand": {"CoH(PF3)4*": [{"step": "CoH(PF3)4* → Co(PF3)4* + H*, with no saddle by assumption", "values": "as above"}, {"step": "CoH(PF3)4* → CoH(PF3)4(g)", "rev-vdW-DF2": [0.56, 0.56, 12.2, 13.1, 13.1], "r²SCAN+rVV10": [0.76, 0.76, 10.1, 11.3, 12.1], "optB88-vdW": [0.78, 0.78, 9.9, 11.1, 12.0], "RPBE": [-0.36, 0.0, 13.0, 13.1, 13.1], "log10_prefactor": 18.0}, {"step": "CoH(PF3)4* → Co(PF3)4* + H*", "rev-vdW-DF2": [-0.72, 0.32, 10.6, 11.0, 11.3], "r²SCAN+rVV10": [-1.08, 0.26, 11.2, 11.5, 11.8], "optB88-vdW": [-0.59, 0.31, 10.7, 11.1, 11.4], "RPBE": [0.84, 0.99, 3.1, 4.6, 5.7], "bonds_at_the_saddle": "Co–H 1.84 Å", "log10_prefactor": 13.8}], "HCHO*": [{"step": "HCHO* → HCO* + H*", "rev-vdW-DF2": [-0.28, 0.19, 12.0, 12.2, 12.3], "r²SCAN+rVV10": [-0.18, 0.27, 11.2, 11.5, 11.8], "optB88-vdW": [-0.26, 0.23, 11.6, 11.9, 12.1], "RPBE": [-0.24, 0.23, 11.6, 11.9, 12.1], "bonds_at_the_saddle": "C–H 1.54 Å", "log10_prefactor": 13.9}, {"step": "HCHO* → HCHO(g)", "rev-vdW-DF2": [1.11, 1.11, 5.7, 7.7, 9.0], "r²SCAN+rVV10": [1.34, 1.34, 3.2, 5.6, 7.3], "optB88-vdW": [1.03, 1.03, 6.6, 8.4, 9.6], "RPBE": [0.25, 0.25, 13.0, 13.1, 13.1], "log10_prefactor": 17.4}, {"step": "HCHO* → CH2* + O*", "values": "as above"}], "PF3*": [{"step": "PF3* → PF2* + F*", "rev-vdW-DF2": [0.04, 1.02, 2.2, 4.1, 5.4], "r²SCAN+rVV10": [-0.1, 1.09, 1.4, 3.4, 4.8], "optB88-vdW": [0.06, 1.04, 2.0, 3.9, 5.2], "RPBE": [0.24, 1.2, 0.3, 2.5, 4.0], "bonds_at_the_saddle": "P–F 2.15 Å", "log10_prefactor": 13.0}, {"step": "PF3* → PF3(g)", "values": "as above"}]}, "the_precursor_alone": {"about": "One dose and purge of the precursor on the clean face at 400 °C, in rev-vdW-DF2's simulation.", "gases_given_off_less_taken_up_per_nm2": {"PF3(g)": 380, "CoH(PF3)4(g)": -96, "H2(g)": 43, "HF(g)": 9.2}, "left_on_each_nm2": {"P*": 3.2, "F*": 0.34}, "one_of_its_routes": "CoH(PF3)4(g) → Co(s) + 4 PF3(g) + 1/2 H2(g)", "steps": [{"step": "CoH(PF3)4(g) → CoH(PF3)4*", "values": "as above"}, {"step": "CoH(PF3)4* → Co(PF3)4* + H*, with no saddle by assumption", "values": "as above"}, {"step": "Co(PF3)4* → Co(PF3)3* + PF3*", "values": "as above"}, {"step": "Co(PF3)3* → Co(PF3)2* + PF3*", "values": "as above"}, {"step": "Co(PF3)2* → Co(PF3)* + PF3*", "values": "as above"}, {"step": "Co(PF3)* → Co* + PF3*", "values": "as above"}, {"step": "PF3* → PF3(g)", "times": "4", "values": "as above"}, {"step": "2 H* → H2*, with no saddle by assumption", "times": "1/2", "note": "Many starts of H2* fell apart as they relaxed on the learned potential PET-MAD, so the simulation lets it split and rejoin with no saddle, beside any path that has one. DFT didn't test that.", "reaction_energy_eV": {"rev-vdW-DF2": 0.81, "r²SCAN+rVV10": 0.94, "optB88-vdW": 0.78, "RPBE": 0.78}}, {"step": "H2* → H2(g)", "times": "1/2", "rev-vdW-DF2": [0.29, 0.29, 11.6, 12.0, 12.3], "r²SCAN+rVV10": [0.34, 0.34, 11.0, 11.6, 11.9], "optB88-vdW": [0.22, 0.22, 12.4, 12.7, 12.9], "RPBE": [0.02, 0.02, 13.0, 13.1, 13.1], "log10_prefactor": 14.6}, {"step": "Co* → Co(s)", "values": "as above"}]}, "by_thermodynamics": {"about": "Each reactant's most favourable overall reaction by itself or with the film, whatever its rate, among the calculated solids and this network's gases, by rev-vdW-DF2's free energy at 300 °C.", "CoH(PF3)4": {"reaction": "CoH(PF3)4(g) → 1/3 Co2P(s) + 1/3 Co(s) + 11/3 PF3(g) + HF(g)", "electronic energy, and free energy at 200, 300 and 400 °C with each gas at 1 bar, in eV": {"rev-vdW-DF2": [1.97, -1.01, -1.58, -2.14], "r²SCAN+rVV10": [2.84, -0.13, -0.7, -1.27], "optB88-vdW": [2.02, -0.96, -1.53, -2.09], "RPBE": [1.36, -1.61, -2.18, -2.75]}, "agreement": "The functionals agree on the sign at 300 °C, where they differ by up to 1.48 eV, or 99% of its mean size."}, "HCHO": {"reaction": "HCHO(g) → 1/2 CO2(g) + 1/2 CH4(g)", "electronic energy, and free energy at 200, 300 and 400 °C with each gas at 1 bar, in eV": {"rev-vdW-DF2": [-1.35, -1.21, -1.19, -1.17], "r²SCAN+rVV10": [-1.45, -1.31, -1.29, -1.28], "optB88-vdW": [-1.33, -1.19, -1.17, -1.15], "RPBE": [-1.36, -1.22, -1.21, -1.19]}, "agreement": "The functionals agree on the sign at 300 °C, where they differ by up to 0.12 eV, or 10% of its mean size."}}, "decomposition_in_the_gas": {"method": "Single points in Gaussian bases in our DFT code, on PBE0-D3(BJ) structures, for the single steps that a search with the learned potential OrbMol-v2 found likeliest. Saddles have transition-state theory's rates, and bonds that break without one a ceiling, from rejoining at every collision. The rates are for 10 Pa of the vapour in 100 Pa of N2, and are forward ones alone, so less is lost where the products rejoin. Surfaces, chains and routes of several steps aren't counted, and can be far faster. Against 5 measured rates of silanes' and aluminium alkyls' eliminations at high pressure, the rates were off by a mean factor of 18.1 in ωB97M-V, 19.8 in PBE0-D3(BJ) and 86.0 in r²SCAN-D4. As free-energy barriers, in ωB97M-V, 8 differences between them of over 0.2 eV (0.68 on average) were 29% off, and 100% had the right sign. So ωB97M-V missed our pass mark (tenfold, with differences under 50% off and 85% right in sign). No transition metal's rate was checked, nor the slowing at low pressure. These rates aren't in the simulation.", "CoH(PF3)4": {"fastest_at_400_°C": "CoH(PF3)4 → CoH(PF3)3 + PF3", "log10 of a ceiling on the calculated channels' forward rate per second at 200, 300 and 400 °C": {"ωB97M-V": [-0.3, 3.3, 5.7], "PBE0-D3(BJ)": [-1.5, 2.3, 5.0], "r²SCAN-D4": [-3.6, 0.6, 3.5], "ωB97M(2)": [-6.0, -1.4, 1.8], "CCSD(T)": [-2.4, 1.6, 4.3]}}, "HCHO": {"fastest_at_400_°C": "HCHO → CO + H2", "log10 of the calculated channels' forward rate per second at 200, 300 and 400 °C": {"ωB97M-V": [-27.2, -20.6, -16.0], "PBE0-D3(BJ)": [-26.6, -20.1, -15.5], "r²SCAN-D4": [-25.1, -18.9, -14.5], "ωB97M(2)": [-28.1, -21.3, -16.5], "CCSD(T)": [-27.1, -20.5, -15.9]}}}}, "simulated_growth": {"about": "Simulated every 25 °C. Growth is the metal's atoms a nm² in the last cycle, and counts from 0.15. It's unlimited, as in chemical vapour deposition, if it's over 30 or if a dose of the precursor by itself still deposits over a quarter as much after 200 to 1,900 s of it, on the shared steps, which lack any traps or routes that this cycle's add. That deposit may then still be changing, by tenfold or more. What one reactant deposits otherwise is named at about that share, and etching is a net loss of the metal. Such rates assume an endless supply of gas. Self-limited growth needn't be saturated, since the cycle may clear the residues that stop a reactant by itself. A window is where growth is self-limited, the metal's share of the deposit is within 9 at.% of the film's, the precursor doesn't go on depositing with its residues, and no foreign solid is named. One is named only if it's favoured at the end of every dose (in unlimited growth, of the precursor's), among the elements and the incomplete set of compounds, nearly all binary, that were calculated. The face also has to hold over one atom a nm² of each of its foreign elements, even if only in whole ligands, so a solid may be favoured within a window too. Of several, the one that gains most for each of its atoms is named, though another may be more stable. All four functionals put every checked deposition from a halide, a carbonyl or RuO4 too far uphill, by about half of its enthalpy's mean size, so a lack of growth, or etching, may be false even where they agree.", "doubt": "With no Hubbard U, rev-vdW-DF2 forms CoO from its elements with a static energy of -1.58 eV, 32% less in size than r²SCAN+rVV10's -2.33, so it may miss an oxide. Growth counts as self-limited at 600 to 650 °C in r²SCAN+rVV10, though it's unlimited at a lower temperature. Only thresholds tell the two apart, so it may still rise in step with the dose. Near or below the simulated amounts of C*, DFT's layers rebuild the face or react, so their saturation is unsure, and a real face may go on reacting.", "rev-vdW-DF2": {"outcomes": {"50 to 200 °C": "no growth of Co, with solid C favoured", "225 to 425 °C": "no growth of Co, with solid C favoured; the precursor by itself deposits more if its residues can form Co2P", "450 to 500 °C": "unlimited growth, with solid C favoured; the precursor by itself deposits more if its residues can form Co2P", "525 to 650 °C": "no growth of Co, with solid C favoured; the precursor by itself deposits more if its residues can form Co2P"}, "°C": [100, 150, 200, 250, 300, 350, 400], "Co in a cycle": [0, 0, 0, 0, 0, 0, 0], "Co from the precursor alone": [1.2, 4.2, 3.6, 1.1, 1.2, 1.3, 1.4], "the same if its residues can form solids": [0.036, 0.59, 2.0, 5.6, 18, 44, 94], "at_400_°C_where_the_cycles_give_no_growth": {"left_on_each_nm2": {"C*": 9.0, "O*": 3.5, "P*": 3.2, "C2*": 0.053}, "most_limiting_step": "C* + O* → CO*, in the dose and purge of HCHO. Its barrier on the bare face is 1.74 eV. Made ten times faster both ways, it raises the growth a few cycles later from 0.0022 to 0.71, the most of 28 tried that pile up no residue. Over the last 20 of 200 more cycles the mean growth is 0.59 with that haste, and 0.0022 without."}}, "r²SCAN+rVV10": {"°C": [100, 150, 200, 250, 300, 350, 400], "Co in a cycle": [0, 0, 0, 0, 0, 0, 0.0059], "Co from the precursor alone": [0.026, 0.028, 0.036, 0.059, 0.29, 1.1, 2.1], "the same if its residues can form solids": [0.021, 0.028, 0.047, 0.07, 0.11, 0.21, 0.94], "still_changing_in_the_last_cycle": "425 to 650 °C", "at_400_°C_where_the_cycles_give_no_growth": {"left_on_each_nm2": {"C2*": 3.5, "P*": 1.8, "O*": 0.77, "C*": 0.6}, "most_limiting_step": "CO* → CO(g), in the dose and purge of HCHO. Its barrier on the bare face is 1.69 eV. Made ten times faster both ways, it raises the growth a few cycles later from 0.0059 to 1.9, the most of 38 tried that pile up no residue. Over the last 20 of 200 more cycles the mean growth is 0.85 with that haste, and 0.0059 without."}}, "optB88-vdW": {"outcomes": {"50 to 200 °C": "no growth of Co, with solid C favoured", "225 to 425 °C": "no growth of Co, with solid C favoured; the precursor by itself deposits more if its residues can form Co2P", "450 to 525 °C": "unlimited growth, with solid C favoured; the precursor by itself deposits more if its residues can form Co2P", "550 to 650 °C": "no growth of Co, with solid C favoured; the precursor by itself deposits more if its residues can form Co2P"}, "°C": [100, 150, 200, 250, 300, 350, 400], "Co in a cycle": [0, 0, 0, 0, 0.0056, 0, 0.0089], "Co from the precursor alone": [2.9, 24, 68, 4.2, 3.0, 2.8, 1.5], "the same if its residues can form solids": [0.16, 3.8, 20, 72, 210, 530, 930], "earlier_cycles_that_did_grow_where_the_last_doesn't,_if_ten_or_more": {"150 °C": 19}, "at_400_°C_where_the_cycles_give_no_growth": {"left_on_each_nm2": {"C*": 7.2, "P*": 3.3, "O*": 3.1, "C2*": 0.096}, "most_limiting_step": "C* + O* → CO*, in the dose and purge of HCHO. Its barrier on the bare face is 1.76 eV. Made ten times faster both ways, it raises the growth a few cycles later from 0.0089 to 1.4, the most of 26 tried that pile up no residue. Over the last 20 of 200 more cycles the mean growth is 1.2 with that haste, and 0.0089 without."}}, "RPBE": {"outcomes": {"50 to 75 °C": "no growth of Co, with solid C favoured", "100 to 200 °C": "no growth of Co", "225 to 250 °C": "no growth of Co, with solid C favoured", "275 to 650 °C": "no growth of Co"}, "°C": [100, 150, 200, 250, 300, 350, 400], "Co in a cycle": [0, 0, 0, 0, 0, 0, 0], "Co from the precursor alone": [0, 0, 0, 0, 0, 0, 0], "at_400_°C_where_the_cycles_give_no_growth": {"left_on_each_nm2": {"O*": 0.79, "C*": 0.074}}}, "rev-vdW-DF2, if every adsorbate crowds every other": {"50 to 125 °C": "no growth of Co, with solid C favoured", "150 to 225 °C": "unlimited growth, with solid C favoured", "250 to 325 °C": "unlimited growth, with solid C favoured; the precursor by itself deposits more if its residues can form Co2P", "350 to 650 °C": "no growth of Co, with solid C favoured; the precursor by itself deposits more if its residues can form Co2P"}}, "one_simulated_cycle": {"about": "Cycle 3 of rev-vdW-DF2's simulation at 400 °C, on each nm². Only the largest amounts are given.", "doses": [{"dose": "CoH(PF3)4", "gases_given_off_less_taken_up": {"CO(g)": 1.4, "PF3(g)": 0.0088, "CO2(g)": 0.0059}, "left_after_its_purge": {"C*": 7.6, "P*": 3.2, "O*": 2.1}}, {"dose": "HCHO", "gases_given_off_less_taken_up": {"HCHO(g)": -20000, "H2(g)": 20000, "CO(g)": 20000, "CO2(g)": 19, "C2H2(g)": 9.5, "H2O(g)": 0.12}, "left_after_its_purge": {"C*": 9.0, "O*": 3.5, "P*": 3.2, "C2*": 0.053}}]}, "simulated_window_up_to_400_°C": {"rev-vdW-DF2": "none", "r²SCAN+rVV10": "none", "optB88-vdW": "none", "RPBE": "none", "agreement": "No functional has one.", "rev-vdW-DF2, if every adsorbate crowds every other": "none"}}